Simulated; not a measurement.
{"formula": "TlCd2NpO6", "space_group": "R3", "property": "Mössbauer parameters", "of": {"nucleus": "237Np"}, "method": {"name": "r²SCAN", "program": "dft", "known_error": "In our tests its isomer shifts missed 6 measured ones by 6 mm/s on average, of a range of 92."}, "notes": ["The parameters are for atoms at rest. They are calculated with harder PAW data than usual. Velocities are for the γ ray of 59.54 keV. The coupling is eQVzz, for the ground level's tabulated quadrupole moment Q of +3886 mb (Stone, IAEA, INDC(NDS)-0833, 2021).", "The isomer shift is against NpAl₂, from the density at the nucleus by a straight line that is fitted to the measured shifts of 6 sites. So few sites, of which only one is in a metal, make the known error itself unsure. The one of Np(VI) was missed by 16 mm/s when it was left out of the fit. We haven't compared this nucleus's calculated couplings with measured ones.", "Spin–orbit coupling is left out, which can move the gradients at and beside Tl and Np. In our tests it moved some heavy elements' by next to nothing, and Bi's in Bi₂Se₃ by over half.", "The remaining notes are on the crystal's structure and ground state.", "Where empty 5f levels set the gap, that in r²SCAN can be far narrower than a hybrid functional's, and we haven't tested it against measurement.", "With spin–orbit coupling a gap in r²SCAN is usually too narrow, so it needn't be nearer the real one than the gap without."], "values": {"sites": {"Np": {"isomer_shift_mm_per_s": -79, "quadrupole_coupling_mm_per_s": null}}}, "structure": {"cell": {"a": 5.816, "c": 15.953}, "sites": [["Tl", "3a", 0, 0, 0], ["Cd", "3a", 0, 0, 0.2057], ["Cd", "3a", 0, 0, 0.7299], ["Np", "3a", 0, 0, 0.5269], ["O", "9b", 0.013, 0.3063, 0.461], ["O", "9b", 0.0911, 0.7159, 0.2734]], "relaxed_in": "r²SCAN", "starting_structure": "a calculated one from the Alexandria database"}, "ground_state": {"method": "r²SCAN", "program": "dft", "energy_above_hull_meV_per_atom": 138, "magnetic_order": "none"}, "notes_on_the_results": {"notes": ["At Np the calculation gives a quadrupole coupling eQVzz of +0.28 mm/s, from Vzz = +0.143 along c and η = 0, with Vzz in 10²¹ V/m².", "No quadrupole coupling is given as a value, since the f shell may be partly filled, and this calculation can't be relied on for which of its orbitals are filled."]}, "run_times": {"this_property": ["r²SCAN single point with electric field gradients (10 atoms, 320 k-points, 800 eV cutoff): 76 s on 4 vCPUs (Intel Xeon)."]}}